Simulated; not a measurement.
{"formula": "Ba4Ag2Au5", "space_group": "P2/m", "property": "electric field gradients and quadrupole couplings", "method": {"name": "r²SCAN", "program": "dft", "known_error": "These runs use's own PAW data, which differ from the ground state's."}, "notes": ["The gradients are for atoms at rest. Vzz is the tensor's principal value of largest size. A coupling is the size of eQVzz/h, for the isotope's tabulated quadrupole moment Q (Stone, IAEA, INDC(NDS)-0833, 2021). A site's number counts its element's sites in the structure's order.", "Spin–orbit coupling is left out, which can move the gradients at and beside Au. In our tests it moved some heavy elements' by next to nothing, and Bi's in Bi₂Se₃ by over half."], "caution": "Some of these results are doubtful; see the notes after them.", "structure": {"cell": {"a": 8.252, "b": 4.247, "c": 9.466, "beta": 92.68}, "sites": [["Ba", "2m", 0.2263, 0, 0.3559], ["Ba", "2m", 0.2617, 0, 0.8699], ["Ag", "2n", 0.4274, 0.5, 0.6239], ["Au", "1b", 0, 0.5, 0], ["Au", "2n", 0.0944, 0.5, 0.627], ["Au", "2n", 0.3982, 0.5, 0.1202]], "relaxed_in": "r²SCAN", "starting_structure": "a calculated one from the Alexandria database"}, "values": {"sites": {"Ba1": {"Vzz_1e21_V_per_m2": 3.88, "asymmetry": 0.81, "isotope": "137Ba", "quadrupole_coupling_size_MHz": 22.1, "highest_NQR_line_MHz": 12.2}, "Ba2": {"Vzz_1e21_V_per_m2": 2.49, "asymmetry": 0.68, "isotope": "137Ba", "quadrupole_coupling_size_MHz": 14.2, "highest_NQR_line_MHz": 7.62}, "Ag": {"Vzz_1e21_V_per_m2": 9.44, "asymmetry": 0.12}, "Au1": {"Vzz_1e21_V_per_m2": -24.7, "asymmetry": 0.17, "Vzz_axis": "at 86° to its shortest bond (to Ba)", "isotope": "197Au", "quadrupole_coupling_size_MHz": 327, "highest_NQR_line_MHz": 164}, "Au2": {"Vzz_1e21_V_per_m2": -20.0, "asymmetry": 0.98, "isotope": "197Au", "quadrupole_coupling_size_MHz": 265, "highest_NQR_line_MHz": 152}, "Au3": {"Vzz_1e21_V_per_m2": 19.3, "asymmetry": 0.56, "Vzz_axis": "along b", "isotope": "197Au", "quadrupole_coupling_size_MHz": 255, "highest_NQR_line_MHz": 134}}}, "ground_state": {"method": "r²SCAN", "program": "dft", "energy_above_hull_meV_per_atom": 47, "magnetic_order": "none"}, "notes_on_the_results": {"notes": ["By Löwdin's projections in the DFT code, Au1's d orbitals hold 9.77 electrons, and dxy + dx²−y² − (dxz + dyz)/2 − dz² is −0.03, with z along the axis of Vzz; Au2's d orbitals hold 9.74 electrons, and dxy + dx²−y² − (dxz + dyz)/2 − dz² is +0.01, with z along the axis of Vzz; Au3's d orbitals hold 9.75 electrons, and dxy + dx²−y² − (dxz + dyz)/2 − dz² is 0.00, with z along the axis of Vzz. These counts move charge from anions to cations, so they compare only between sites with like neighbours, and to about 0.03 electron. A positive imbalance makes Vzz more positive, but uneven p orbitals, which aren't counted, often outweigh it.", "The gradient at Au1, Au2 and Au3 is less sure than the known error says. Those of linear gold(I) were 11 to 38% too small, and those of square-planar gold(III) up to 1.9 mm/s off, most of all where the measured one is near zero.", "At Ba1, Ba2 and Ag, a coarser mesh of k-points may change the gradient by up to a quarter, or by 0.04 × 10²¹ V/m² where it is small.", "Where the asymmetry is near 1, Vzz's sign and axis say little."]}, "run_times": {"this_property": ["r²SCAN single point with electric field gradients (11 atoms, 576 k-points): 34 s on 16 vCPUs (Intel Xeon).", "r²SCAN single point with electric field gradients on a coarser k-mesh as a check (11 atoms, 280 k-points): 51 s on 4 vCPUs (Intel Xeon).", "r²SCAN single point (11 atoms, 280 k-points): 33 s on 16 vCPUs (Intel Xeon).", "Together these used 21 vCPU-minutes."]}}